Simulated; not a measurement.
{"formula": "BSeF", "space_group": "P3m1", "property": "one free layer's structure and bands, and the energy to peel it off the crystal", "method": {"name": "r²SCAN+rVV10", "program": "dft", "known_error": "In our tests its exfoliation energies lay within the wide scatter of measurements for three crystals and 35% under the one measurement for a fourth, the gaps of 11 monolayers were on average a fifth narrower than tunnelling spectra give on a substrate (which itself narrows them), and the ionisation energies of three dichalcogenides were within 0.15 eV of the usual values on a substrate, so that with the narrow gaps their affinities came out 0.4 to 0.6 eV too large, while wide-gap BN's ionisation energy was 1.5 eV too small."}, "notes": ["A layer's two faces differ, and the crystal's layers all point one way, so the free layer's energy includes that of the field across it, which the crystal lacks.", "The layer is polar, so its ionisation energies and affinities are for its lower face and then its upper one, by the heights in its structure.", "The layer's values leave out spin–orbit coupling.", "The shortest contact between the crystal's layers is Se–F.", "The layer was relaxed with about 14 Å of vacuum between its images, keeping its symmetry, and wasn't tested for distortions or unstable vibrations. Its cell is converged to about 0.3% by its stress, with any steps made between relaxations in fixed cells.", "The space group and the ground state are the bulk crystal's, as are the sizes of the errors in the later notes, though their warnings about the method hold for the layer too.", "The remaining notes are on the crystal's structure and ground state.", "The gap in r²SCAN+rVV10 is typically 20 to 30% too narrow, by our tests."], "caution": "Some of these results are doubtful; see the notes after them.", "structure": {"free_layer": {"layer_group_in_its_standard_setting": "p3m1", "cell": {"a": 3.287, "b": 3.287, "gamma": 120.0}, "columns": ["element", "x", "y", "height_Å"], "atoms": [["B", 0.3333, 0.6667, 0.201], ["Se", 0.0, 0.0, 1.125], ["F", 0.3333, 0.6667, -1.125]], "relaxed_in": "r²SCAN+rVV10"}, "bulk_crystal": {"cell": {"a": 3.276, "c": 5.102}, "sites": [["B", "1a", 0, 0, 0], ["Se", "1b", "1/3", "2/3", 0.1802], ["F", "1a", 0, 0, 0.7373]], "relaxed_in": "r²SCAN+rVV10", "starting_structure": "a calculated one from the Alexandria database"}}, "values": {"exfoliation_energy_meV_per_Å2": 16.2, "exfoliation_energy_meV_per_atom": 50, "layer_band_gap_eV": 3.44, "layer_gap_is_direct": false, "layer_least_direct_gap_eV": 4.35, "layer_valence_top_at": "Γ", "layer_conduction_bottom_at": "M", "layer_ionisation_energy_eV": [7.73, 6.1], "layer_electron_affinity_eV": [4.3, 2.66], "layer_step_in_vacuum_level_eV": 1.64, "layer_magnetic_order": "none", "layer_thickness_between_outermost_nuclei_Å": 2.25, "layer_strain_when_freed_percent": 0.3, "layer_spacing_in_the_crystal_Å": 5.1, "shortest_contact_between_layers_Å": 3.41}, "ground_state": {"method": "r²SCAN+rVV10", "program": "dft", "energy_above_hull_meV_per_atom": 29, "magnetic_order": "none"}, "notes_on_the_results": {"notes": ["Where the edges lie is less sure than the gap, since other valleys may come close.", "The layer's gap in HSE06 isn't given, since that is set up only for a layer with a gap of its own whose two faces' vacuum levels differ by under 0.5 eV."]}, "run_times": {"this_property": ["r²SCAN+rVV10 single point, 6 runs (3 atoms): from 5 s to 7 s (both of those: 294 k-points) on 4 vCPUs (AMD EPYC), summing to 38 s.", "r²SCAN+rVV10 relaxation in a fixed cell, 3 runs (3 atoms, 49 k-points, cell with vacuum): from 8 s to 9 s (both of those: 4 steps) on 4 vCPUs (AMD EPYC), summing to 26 s.", "r²SCAN+rVV10 single point with band energies, 2 runs (3 atoms, 49 k-points, cell with vacuum): 8 s (bands at 32 k-points) and 13 s (bands at 72 k-points) on 4 vCPUs (AMD EPYC).", "Together these used 5.7 vCPU-minutes."]}}